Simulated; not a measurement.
{"formula": "Tl2ZnSnS4", "space_group": "I-42m", "property": "refractive index and optical absorption", "method": {"name": "r²SCAN+rVV10 by independent particles, moved to HSE06's gap, without excitons, local fields, phonons or spin–orbit coupling", "program": "dft", "known_error": "In our tests on 54 crystals with direct gaps over 1.2 eV, it missed the refractive index measured below the gap by 3% on average, while Abbe numbers were about a quarter too high, and absorption near the edge was often only half the measured."}, "notes": ["If p, d or f levels of Tl form a band edge, spin–orbit coupling mixes them, which can brighten a weak or forbidden transition, though not one that parity forbids, and can shrink the spread between polarisations.", "The onsets share the error of HSE06's gap. In our tests on 56 compounds of Tl, Pb or Bi, HSE06 without spin–orbit coupling missed the measured gap by 0.5 eV on average, and was usually too wide.", "Coordinates of k are in the reciprocal axes of the conventional cell.", "The remaining notes are on the crystal's structure and ground state.", "Without spin–orbit coupling, a narrow gap in r²SCAN+rVV10 of a compound of Sb, Te, Hg or Tl can be too wide as well as too narrow.", "With spin–orbit coupling a gap in r²SCAN+rVV10 is usually too narrow, so it needn't be nearer the real one than the gap without."], "caution": "Some of these results are doubtful; see the notes after them.", "values": {"refractive_index_at_long_wavelengths": 2.73, "electronic_permittivity": 7.46, "refractive_index_at_589_nm": 3.02, "refractive_index_at_589_nm_by_polarisation": {"across c": 2.94, "along c": 3.15}, "birefringence_at_long_wavelengths": 0.202, "birefringence_at_589_nm": 0.21, "abbe_number": null, "onset_of_direct_absorption_at_1_per_μm_eV": 2.65, "onset_above_band_gap_eV": 1.39, "onset_of_direct_absorption_at_10_per_μm_eV": 2.92, "direct_absorption_at_589_nm_per_μm": 0.11, "efficiency_of_an_ideal_solar_cell_0.5_μm_thick_by_direct_absorption_percent": 5.8}, "structure": {"cell": {"a": 7.788, "c": 6.404}, "sites": [["Tl", "4c", 0, 0.5, 0], ["Zn", "2a", 0, 0, 0], ["Sn", "2b", 0, 0, 0.5], ["S", "8i", 0.1624, 0.1624, 0.2465]], "relaxed_in": "r²SCAN+rVV10", "starting_structure": "a calculated one, made by putting other elements into a structure from the Materials Project or the Crystallography Open Database and relaxing it with the learned potential PET-OMat"}, "ground_state": {"method": "r²SCAN+rVV10", "program": "dft", "energy_above_hull_meV_per_atom": 30, "magnetic_order": "none"}, "notes_on_the_results": {"notes": ["Every transition is moved up by 0.26 eV, which makes the least direct gap 1.27 eV, as in HSE06. That is also its band gap.", "The transition across r²SCAN+rVV10's least direct gap, at the zone-boundary point k = (1, 0, 0), is forbidden or nearly so: its Kane energy 2|p|²/m is under 0.01 eV. The first transition at that point whose mean Kane energy is 1 eV or more lies 1.58 eV higher.", "Direct absorption that is under 1 per μm, but can still matter in a thick piece, begins at the least direct gap of 1.27 eV.", "Some polarisation reaches 1 per μm at 2.56 eV, and at 2.82 eV all of them do, a spread of 0.26 eV. By axis, it is first reached at 2.56 eV across c and 2.82 eV along c.", "Up to 8 eV, the mean ε₂, smoothed by 0.1 eV, has a peak of 12 at 5.6 eV.", "Light of 589 nm lies above the direct gap, so the index there is the real part of a complex one, which we haven't tested and which can change fast with the wavelength. The mean index rises by 0.3095 from 656 to 486 nm, for an Abbe number of 6.5, which doesn't count, since the crystal absorbs at or near those wavelengths.", "Sunlight (AM1.5G) offers 36.9 mA/cm² above the band gap of 1.27 eV, of which a film 500 nm thick on a mirror, with no reflection at its front, absorbs 6.8. With only the radiative loss of a perfect absorber with that gap, a film's efficiency would be 5.8%.", "Spin–orbit coupling, which is left out, narrows the least direct gap by 0.22 eV, and may move the onsets by as much. The absorption at 589 nm could then be much stronger."]}, "run_times": {"this_property": ["HSE06 single point with band energies (8 atoms, 5×5×5 k-mesh, bands at 1 k-point): 32 s on 16 vCPUs (AMD EPYC).", "r²SCAN+rVV10 single point with independent-particle optics (8 atoms, 5×5×5 k-mesh, 75 bands, k·p interpolation between the k-points): 40 s on 4 vCPUs (Intel Xeon).", "r²SCAN+rVV10 single point with independent-particle optics (8 atoms, 5×5×5 k-mesh, 1 k-point for the optics, 13 empty bands): 24 s on 4 vCPUs (Intel Xeon).", "Together these used 13 vCPU-minutes."]}}